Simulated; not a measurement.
{"formula": "LaCeHgO2", "space_group": "I4mm", "property": "electric field gradients and quadrupole couplings", "method": {"name": "r²SCAN", "program": "dft", "known_error": "These runs use the DFT code's usual PAW data, as the ground state did."}, "notes": ["The gradients are for atoms at rest. Vzz is the tensor's principal value of largest size. A coupling is the size of eQVzz/h, for the isotope's tabulated quadrupole moment Q (Stone, IAEA, INDC(NDS)-0833, 2021).", "Spin–orbit coupling is left out, which can move the gradients at and beside Ce and Hg. In our tests it moved some heavy elements' by next to nothing, and Bi's in Bi₂Se₃ by over half.", "We haven't compared a gradient at Hg with measurement, so the known error doesn't cover it.", "The gradients are those of the magnetic state, whose order, uneven filling of the orbitals or slight distortion can give a site a gradient or an asymmetry that the structure's symmetry forbids. Where it makes a site's atoms differ, the largest is given. An NQR line leaves out the hyperfine field of that order, which would split it.", "The remaining notes are on the crystal's structure and ground state.", "r²SCAN leaves the 4f electron of trivalent Ce at the Fermi level, which can make an insulator a metal. A partly filled 4f shell has several states in r²SCAN, and a calculation can end in one that is up to 0.1 eV per atom above the lowest.", "Without a U, r²SCAN can turn an insulating oxide or halide with moments into a metal.", "r²SCAN can give a metal moments that are too large, or that the real one lacks, and can choose the wrong order."], "caution": "Some of these results are doubtful; see the notes after them.", "values": {"sites": {"La": {"Vzz_1e21_V_per_m2": 3.1, "asymmetry": 0.0, "isotope": "139La", "quadrupole_coupling_size_MHz": 15.5, "highest_NQR_line_MHz": 3.31}, "Ce": {"Vzz_1e21_V_per_m2": null}, "Hg": {"Vzz_1e21_V_per_m2": 40.7, "asymmetry": 0.0, "Vzz_axis": "along c", "isotope": "201Hg", "quadrupole_coupling_size_MHz": 381, "highest_NQR_line_MHz": 190}, "O": {"Vzz_1e21_V_per_m2": 0.58, "asymmetry": 0.65, "isotope": "17O", "quadrupole_coupling_size_MHz": 0.36, "highest_NQR_line_MHz": 0.101}}}, "structure": {"cell": {"a": 4.118, "c": 12.841}, "sites": [["La", "2a", 0, 0, 0], ["Ce", "2a", 0, 0, 0.3182], ["Hg", "2a", 0, 0, 0.6564], ["O", "4b", 0, 0.5, 0.4038]], "relaxed_in": "r²SCAN", "starting_structure": "a calculated one from the Alexandria database"}, "ground_state": {"method": "r²SCAN", "program": "dft", "energy_above_hull_meV_per_atom": 0, "magnetic_order": "ferromagnetic", "kind_of_order_is_decided_in_this_method": false}, "notes_on_the_results": {"notes": ["In 10²¹ V/m², Vzz comes out as +8.21 (asymmetry 0.00) at Ce. That isn't given as a value, since the f shell may be partly filled, and this calculation can't be relied on for which of its orbitals are filled.", "At La and O, a coarser mesh of k-points may change the gradient by up to a quarter, or by 0.04 × 10²¹ V/m² where it is small.", "The remaining notes are on the crystal's structure and ground state.", "The magnetic order is undecided, since the states that were compared may fill their orbitals differently."]}, "run_times": {"this_property": ["r²SCAN single point with electric field gradients, 3 runs (5 atoms, 4,000 k-points, spin-polarised): 4.2 to 8.6 min each on 4 vCPUs (Intel Xeon), summing to 18 min.", "r²SCAN search for the lowest filling of the orbitals with electric field gradients (5 atoms, 4,000 k-points, spin-polarised): 18 min on 4 vCPUs (Intel Xeon).", "r²SCAN single point with electric field gradients on a coarser k-mesh as a check, 3 runs (5 atoms, 1,728 k-points, spin-polarised): 2.0 to 3.6 min each on 4 vCPUs (Intel Xeon), summing to 7.7 min.", "r²SCAN search for the lowest filling of the orbitals with electric field gradients on a coarser k-mesh as a check (5 atoms, 1,728 k-points, spin-polarised): 5.6 min on 4 vCPUs (Intel Xeon).", "Together these used 3.3 vCPU-hours."]}}